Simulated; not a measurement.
{"formula": "Cu2Te3", "space_group": "C2/m", "property": "electric field gradients and quadrupole couplings", "method": {"name": "r²SCAN+rVV10", "program": "dft", "known_error": "In our tests on 74 crystals, 83 quadrupole couplings of various elements lay typically 10% from the measured ones, and within 25% four times in five, though small ones can be far off."}, "notes": ["The gradients are for atoms at rest. Vzz is the tensor's principal value of largest size. A coupling is the size of eQVzz/h, for the isotope's tabulated quadrupole moment Q (Stone, IAEA, INDC(NDS)-0833, 2021). A site's number counts its element's sites in the structure's order.", "Spin–orbit coupling is left out, which can move the gradients at and beside Te. In our tests it moved some heavy elements' by next to nothing, and Bi's in Bi₂Se₃ by over half."], "caution": "Some of these results are doubtful; see the notes after them.", "structure": {"cell": {"a": 7.321, "b": 3.924, "c": 16.099, "beta": 97.47}, "sites": [["Cu", "4i", 0.0519, 0, 0.1628], ["Cu", "4i", 0.1384, 0, 0.4696], ["Te", "4i", 0.2279, 0, 0.758], ["Te", "4i", 0.3113, 0, 0.0692], ["Te", "4i", 0.4181, 0, 0.396]], "relaxed_in": "r²SCAN+rVV10", "starting_structure": "a calculated one from the Alexandria database"}, "values": {"sites": {"Cu1": {"Vzz_1e21_V_per_m2": -1.63, "asymmetry": 0.34, "Vzz_axis": "towards a neighbouring Te", "isotope": "63Cu", "quadrupole_coupling_size_MHz": 8.67, "highest_NQR_line_MHz": 4.42}, "Cu2": {"Vzz_1e21_V_per_m2": -3.96, "asymmetry": 0.14, "Vzz_axis": "along its bonds to Cu and Te", "isotope": "63Cu", "quadrupole_coupling_size_MHz": 21.1, "highest_NQR_line_MHz": 10.6}, "Te1": {"Vzz_1e21_V_per_m2": -17.1, "asymmetry": 0.89}, "Te2": {"Vzz_1e21_V_per_m2": -37.2, "asymmetry": 0.48}, "Te3": {"Vzz_1e21_V_per_m2": -34.3, "asymmetry": 0.79}}}, "ground_state": {"method": "r²SCAN+rVV10", "program": "dft", "energy_above_hull_meV_per_atom": 54, "magnetic_order": "none"}, "notes_on_the_results": {"notes": ["By Löwdin's projections, Cu1's d orbitals hold 9.71 electrons, and dxy + dx²−y² − (dxz + dyz)/2 − dz² is +0.08, with z along the axis of Vzz; Cu2's d orbitals hold 9.76 electrons, and dxy + dx²−y² − (dxz + dyz)/2 − dz² is +0.02, with z along the axis of Vzz. These counts move charge from anions to cations, so they compare only between sites with like neighbours, and to about 0.03 electron. A positive imbalance makes Vzz more positive, but uneven p orbitals, which aren't counted, often outweigh it.", "At Te1, Te2 and Te3, a coarser mesh of k-points may change the gradient by up to a quarter, or by 0.04 × 10²¹ V/m² where it is small.", "Where the asymmetry is near 1, Vzz's sign and axis say little."]}, "run_times": {"this_property": ["r²SCAN+rVV10 single point with electric field gradients, 2 runs (10 atoms): 21 s (864 k-points) and 52 s (1,936 k-points) on 16 vCPUs (AMD EPYC).", "r²SCAN+rVV10 single point (10 atoms, 441 k-points): 28 s on 16 vCPUs (AMD EPYC).", "Together these used 27 vCPU-minutes."]}}